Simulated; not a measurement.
{"formula": "YbI2", "space_group": "P-3m1", "property": "Bader charges", "method": {"name": "r²SCAN+rVV10, with Bader's analysis of the density", "program": "our DFT code", "known_error": "In our tests on over 100 crystals, our DFT code's and VASP's mean charges of an element differed by 0.01 e in the median, and by about 0.3 e at most, in perchlorates, where our DFT code's match a calculation with all the electrons."}, "notes": ["A Bader charge is not an oxidation state: in a salt it's usually smaller, and in an alloy it also counts how the atoms share the space.", "Our own script averages the atoms' charges, and gives any maximum of the density on a bond between two like atoms of a non-metal or metalloid to those atoms.", "The values leave out spin–orbit coupling.", "The remaining notes are on the crystal's structure and ground state.", "r²SCAN binds trivalent Yb too weakly, by about 0.6 eV for each Yb atom beyond its usual error, and divalent YbCl₂ by 0.4, in our tests against measurement.", "r²SCAN puts ytterbium's filled 4f states too high, so the real gap may be much wider than r²SCAN's.", "The ground state's two gaps alone don't show whether spin–orbit coupling has inverted the bands.", "With spin–orbit coupling a gap in r²SCAN+rVV10 is usually too narrow, unless the bands are inverted, so it needn't be nearer the real one than the gap without."], "values": {"mean_charges_e": {"Yb": 1.48, "I": -0.74}, "mean_basin_volumes_Å3": {"Yb": 17.8, "I": 49.4}}, "structure": {"cell": {"a": 4.402, "c": 6.983}, "sites": [["Yb", "1a", 0, 0, 0], ["I", "2d", "1/3", "2/3", 0.256]], "relaxed_in": "r²SCAN+rVV10", "starting_structure": "a calculated one from the Materials Project"}, "ground_state": {"method": "r²SCAN+rVV10", "program": "our DFT code", "energy_above_hull_meV_per_atom": 0, "magnetic_order": "none"}, "run_times": {"this_property": ["Our DFT code, r²SCAN+rVV10 single point with Bader charges (3 atoms, 450 k-points): 11 s on 4 vCPUs (AMD EPYC)."]}}